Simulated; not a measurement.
{"formula": "SrVSbO6", "space_group": "P-31c", "property": "spin–orbit splittings at the band edges", "method": {"name": "r²SCAN with spin–orbit coupling", "program": "dft", "known_error": "In our tests on 11 semiconductors with no atom heavier than tellurium, r²SCAN's split-off energies were typically 5% under the measured ones (in Carrier and Wei, arXiv:cond-mat/0403409), while its gaps are usually too narrow, and its spin splittings have had only one test against measurement (Sakano et al., arXiv:1205.3005)."}, "notes": ["The bands, and so the gap, were made self-consistent with spin–orbit coupling, with no atom moved.", "The crystal has an inversion, which with time reversal keeps every level twofold, so no band's spins are split.", "Coordinates of k are in the reciprocal axes of the conventional cell.", "The remaining notes are on the crystal's structure and ground state.", "In our tests on thirteen oxides of pentavalent V, the gap in r²SCAN was from 13% narrower than the measured one to 30% wider, and more often wider."], "structure": {"cell": {"a": 5.16, "c": 10.686}, "sites": [["Sr", "2b", 0, 0, 0], ["V", "2c", "1/3", "2/3", 0.25], ["Sb", "2d", "2/3", "1/3", 0.25], ["O", "12i", 0.0142, 0.393, 0.149]], "relaxed_in": "r²SCAN", "starting_structure": "a calculated one from the Alexandria database"}, "values": {"r²SCAN_gap_without_the_coupling_eV": 2.11, "r²SCAN_gap_with_the_coupling_eV": 2.11, "valence_top_at": "near k = (0.25, 0.25, 0.42)", "conduction_bottom_at": "Γ", "valence_spin_splitting_meV": 0, "valence_spin_splitting_coefficient_α_eV_Å": 0, "conduction_spin_splitting_meV": 0, "conduction_spin_splitting_coefficient_α_eV_Å": 0}, "ground_state": {"method": "r²SCAN", "program": "dft", "energy_above_hull_meV_per_atom": 82, "magnetic_order": "none"}, "notes_on_the_results": {"notes": ["Without the coupling, neither edge is a threefold level that lies clear of the other bands, so no split-off energy is given."]}, "run_times": {"this_property": ["r²SCAN+SOC single point with band energies (18 atoms, 48 k-points, with a search for the band edges over many further k-points): 20 s on 16 vCPUs (AMD EPYC)."]}}